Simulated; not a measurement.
{"step": "Ru(CH3)Cp(CO)2* → Ru(CH3)(CO)2* + (Cp)*", "covered_by": "O*, 16 in the cell, or 10.1 a nm²", "abbreviations": {"Cp": "cyclopentadienyl, C5H5"}, "face": "Ru(0001)", "about": "Part of a network of reactions for the thermal atomic layer deposition of Ru on itself. The slab was cut from the crystal at rev-vdW-DF2's lattice (a = 2.711, c = 4.276 Å), and is 6.4 Å thick, with its lowest 50% of atoms held. In rev-vdW-DF2's tests of this slab with Cl, CO and an adatom, a finer k-mesh than the energies' moved an energy of adsorption by up to 0.01 eV (0.5%), a wider cell (where the site was the same) by 0.01 eV (0.6%), and more held layers by 0.07 eV (3.3%), where the percentages are of those energies' mean size.", "method": "Plane-wave PAW DFT in our DFT code. rev-vdW-DF2 made the structures and vibrations, from starts that learned potentials proposed, and r²SCAN+rVV10, optB88-vdW and RPBE are single points on those structures. optB88-vdW is close kin to rev-vdW-DF2, so their agreement shows little. RPBE has no dispersion, so it binds large fragments too weakly, to the slab and to each other. A star marks what is adsorbed. Energies are electronic, with no zero-point energy unless they say so. PET-MAD ran with D3 dispersion. The slab is Ru100, with its lowest 50 atoms held, in a cell of 1.59 nm² by 27.5 Å, with a dipole correction. Its k-mesh is 2×2 shifted for structures and 3×3 shifted for energies, which are extrapolated from a Gaussian smearing of 0.2 eV. Each energy had a search for lower electronic states. rev-vdW-DF2's also tested for a magnet, and the other methods have spin only where it found one. In a bond or a structure the slab's atoms are marked (s) and the layer's (l), and z is from the slab's highest atom under the layer alone. Atoms count as bonded within 1.22 times the sum of their covalent radii plus 0.1 Å, and hollows of different stacking aren't told apart. Wavenumbers are with the slab held still, so by the reduced mass the stretch of a bond to one of its atoms is too low, by up to about half where that atom is much the lighter. The layer is held still too, so the stretch of a heavy atom's bond to one of its light atoms can be several times too low. The layer's copies are spectators, and whatever the equation names is added to them. Every structure has that same count, which stay whole on the slab but are arranged anew, and its energy is taken against the layer alone, as its own search arranged it, which needn't be the lowest way. What is added can squeeze the spectators into the rest of a small cell, which can cost more than on a wide face at this coverage. Only a metal atom that is added, bare or in a complex, may bond to spectators, and not if one of its ligands is their like. Any other bond to one counts as another species, and so as another step. Whether such a layer would form, or last at a process's temperature, isn't tested here. Each reactant and product is at its lowest found, in a cell of its own with the whole layer. But Ru(CH3)Cp(CO)2* was sought by landing the free molecule, so a lower form may lie behind a barrier. A path may pass through such a form, and the values still count from the given one.", "the_layer_alone_in_rev-vdW-DF2": {"copies_by_their_bonds": {"O to 3 Ru": 16}}, "search": "The learned potential PET-MAD began 64 scans, tried tops in 240 further arrangements of the spectators, and refined the lowest. DFT tried 3 of its lowest paths, and a lower one may exist. Moves between sites, of the spectators too, are taken to be faster than the step.", "known_errors": ["Against 15 barriers of small molecules on Ru, Rh, Ir and NiAl, derived from measurements (three are those of functionals that match molecular beams, one of them RPBE), the mean absolute error was 0.41 eV (46% of the mean size) in rev-vdW-DF2, 0.50 (55%) in r²SCAN+rVV10, 0.35 (39%) in optB88-vdW and 0.16 (18%) in RPBE. On average rev-vdW-DF2 put the 7 from the gas 0.56 eV (77%) too low, the 5 splittings on the surface 0.29 eV (31%) too low and the 3 recombinations 0.28 eV (22%) too high. In rev-vdW-DF2, 29 differences between them of over 0.2 eV (0.87 on average) were 58% off, and 86% had the right sign. So rev-vdW-DF2 missed our pass mark (0.2 eV and 25%, with differences under 50% off and 85% right in sign). RPBE met it. Trends between faces are barely tested. No measured case had a halogen, a precursor or a large ligand, or was on Mo or a silicide.", "In all 26 whole reactions that were checked against tabulated enthalpies (of metal halides, carbonyls and RuO₄), all four methods put the way from the gaseous precursor to the film too far uphill, by a mean 1.6 to 1.9 eV a molecule (47% to 57% of the mean size). Their spread doesn't show this error, and how it's shared among the steps is unknown.", "That check is of clean faces. Among spectators only two values were checked, water's binding among O on Ru and CO's barrier to burning among O on Rh (with 0.44 of a layer, against the measured 0.5), and the mean absolute error was 0.18 eV (20% of the mean size) in rev-vdW-DF2, 0.33 (37%) in r²SCAN+rVV10, 0.18 (21%) in optB88-vdW and 0.27 (30%) in RPBE. These are too few for a pass.", "A lower arrangement may exist. A fragment that is no step's reactant has seldom had such a start.", "Of 161 random states and tops on covered faces, a search twice as long from another seed found one lower by over 0.1 eV for 29 (18%), by 1.12 eV at most, and only a higher one for 25. It found one for 1 of the 2 that had none.", "In 14 random cases with no spin in the narrower cells, VASP's r²SCAN+rVV10 gave the saddles' heights over their two ends within 0.008 eV of this program's on average (1.0% of their mean size), and 0.04 eV at worst."], "outcome": "The top is a saddle that was converged on DFT's forces, with a negative curvature along its mode. DFT relaxations from its two sides gave the structures before and after it. Those could stop at 0.05 eV/Å, so either may be a shelf and no true minimum. It's the highest point of a path of several stages, not all of which DFT followed.", "top_above_the_reactants_eV": {"covered": {"r²SCAN+rVV10": 2.48, "optB88-vdW": 1.89, "RPBE": 1.4}, "clean": {"r²SCAN+rVV10": 0.82, "optB88-vdW": 0.68, "RPBE": 0.8}}, "top_above_the_free_molecule_eV": {"covered": {"r²SCAN+rVV10": 0.65, "optB88-vdW": 0.69, "RPBE": 2.86, "signs": "agree"}, "clean": {"r²SCAN+rVV10": -2.52, "optB88-vdW": -1.97, "RPBE": 0.38}}, "rise_of_the_top_from_the_clean_face_eV": {"r²SCAN+rVV10": 3.17, "optB88-vdW": 2.65, "RPBE": 2.48, "signs": "agree"}, "rates": {"about": "By transition-state theory, at kT/h over the highest in free energy of the top and the two sides, with no tunnelling, diffusion or count of equivalent paths. Where two fragments meet, a constant is per site, and is to be multiplied by both coverages. The adsorbate's atoms vibrate harmonically on a rigid slab, with imaginary modes and those under 50 cm⁻¹ raised to that, which understates the entropy of what is loosely bound. They leave out the layer's own vibrations and the entropy of its arrangements. The products apart have no energy here, so no rise to them is counted.", "°C": [200, 300, 400], "forward": {"rev-vdW-DF2_zero_point_change_to_the_top_eV": -0.04, "rev-vdW-DF2_prefactor_over_the_top_at_300_°C_per_s": "2.6e+14", "log10_rate_constant_per_s": {"rev-vdW-DF2": [-9.1, -4.9, -2.0], "r²SCAN+rVV10": [-11.7, -7.1, -3.8], "optB88-vdW": [-5.4, -1.9, 0.6], "RPBE": [-0.1, 2.5, 4.3], "range": [11.6, 9.6, 8.1], "range_without_RPBE": [6.3, 5.2, 4.4]}}, "from_the_gas": {"about": "Of an ideal gas that is trapped at every collision, and then either leaves or takes this step, on 15 sites a nm². It assumes a free way to where the path begins, which may be a ready hole in the layer, so the real chance may be orders of magnitude lower.", "collisions_per_site_and_s_at_10_Pa": [5200.0, 4800.0, 4400.0], "log10_chance_per_collision_if_the_way_in_is_free": {"rev-vdW-DF2": [-16.6, -14.6, -13.1], "r²SCAN+rVV10": [-13.0, -11.6, -10.6], "optB88-vdW": [-13.3, -11.9, -10.9], "RPBE": [-36.5, -31.0, -27.1], "range": [23.5, 19.4, 16.5], "range_without_RPBE": [3.6, 3.0, 2.5]}}}, "in_rev-vdW-DF2": {"apart": {"Ru(CH3)Cp(CO)2*": "Ru to 3 Ru; C to 1 Ru; C to 3 Ru; O to 1 Ru"}, "along_the_path": {"before": {"eV_against_the_top_on_the_structures_mesh": -0.59, "parting_Ru1–C8_Å": 2.47, "bonded": "C to 1 Ru; Ru to a spectator's O"}, "top": {"eV_against_the_top_on_the_structures_mesh": 0.0, "parting_Ru1–C8_Å": 3.3, "bonded": "C to 1 Ru; Ru to a spectator's O"}, "after": {"eV_against_the_top_on_the_structures_mesh": -0.65, "parting_Ru1–C8_Å": 4.33, "bonded": "Ru to 1 Ru; C to 1 Ru (×2); Ru to a spectator's O (×2)"}}, "at_the_top": {"bonds_to_the_slab_Å": {"C10–Ru(s)": [2.32]}, "own_bonds_Å": {"Ru1–C2": 2.08, "C6–C8": 1.38, "C8–C10": 1.48, "C10–C12": 1.48, "C6–C14": 1.44, "C12–C14": 1.37, "Ru1–C16": 1.81, "C16–O17": 1.16, "Ru1–C18": 1.83, "C18–O19": 1.16}, "bader_charge_e": 0.71, "bader_charges_e": {"Ru1": 0.91, "C2": -0.14, "C6": -0.04, "C8": -0.06, "C10": -0.15, "C12": -0.01, "C14": -0.03, "C16": 0.96, "O17": -1.08, "C18": 1.0, "O19": -1.08}, "work_function_eV": {"the_layer_alone": 6.42, "with_it": 5.63}, "wavenumbers_cm-1": "75i 27 44 60 84 94 101 115 133 145 148 153 169 179 199 225 417 480 522 536 540 549 572 586 636 719 746 780 783 784 824 854 892 918 974 1005 1034 1090 1113 1188 1195 1274 1363 1395 1397 1406 1504 1961 2028 2932 2965 3028 3066 3117 3132 3151 3163", "to_the_nearest_spectators_Å": ["Ru1–O(l) 2.12", "H13–O(l) 2.11", "H11–O(l) 2.34"]}}, "notes": ["On the clean face, the reactants are still whole on both sides of the saddle, so it only changes how they're bound.", "The two faces' tops are bound in unlike ways, so their difference includes a change of path.", "In RPBE the reactant lies above the free molecule at this structure, so barriers and rates from that state mean little there."], "doubts": ["Some of these results are doubtful; see the notes after them."], "notes_on_the_results": {"doubts": ["On PET-MAD 16 of 112 starts of Ru(CH3)Cp(CO)2* on the clean face broke up, so it may split as it lands. Its state is only the lowest that stayed whole."]}, "run_times": ["a search for a fragment's layers with the learned potential PET-MAD (137 atoms): 3,325 s on 16 vCPUs (AMD EPYC).", "anneals by molecular dynamics, and relaxations with a learned potential, and not DFT (116 atoms): 103 s on one shared H100.", "relaxations with a learned potential, and not DFT (116 atoms): 1 s on one shared H100.", "rev-vdW-DF2 relaxation of a slab in our DFT code, 4 runs (116 atoms): 72 to 121 s each on 16 vCPUs (AMD EPYC).", "rev-vdW-DF2 single point on a slab in our DFT code, with a search for lower electronic states, 3 runs (116 atoms): 77 to 1,006 s each on 16 vCPUs (AMD EPYC).", "a search for a fragment's poses with the learned potential PET-MAD (119 atoms): 1,992 s on 16 vCPUs (Intel Xeon).", "a search for a step's saddles with the learned potential PET-MAD, 2 runs (119 to 135 atoms): 4,198 to 8,400 s each on 16 vCPUs (Intel Xeon).", "a search for a fragment's poses among spectators with the learned potential PET-MAD (135 atoms): 1,080 s on 16 vCPUs (AMD EPYC).", "rev-vdW-DF2 search for a saddle and its ends in our DFT code, with the learned potential PET-MAD choosing the steps (135 atoms): 25,127 s on 16 vCPUs (Intel Xeon).", "r²SCAN+rVV10 single point on a slab in our DFT code, with a search for lower electronic states, 2 runs (116 to 135 atoms): 572 to 978 s each on 16 vCPUs (AMD EPYC, Intel Xeon).", "optB88-vdW single point on a slab in our DFT code, with a search for lower electronic states, 2 runs (116 to 135 atoms): 109 to 241 s each on 16 vCPUs (AMD EPYC, Intel Xeon).", "RPBE single point on a slab in our DFT code, with a search for lower electronic states, 2 runs (116 to 135 atoms): 77 to 138 s each on 16 vCPUs (AMD EPYC, Intel Xeon).", "a run of our DFT code that needed more memory (135 atoms): 1,450 s on 16 vCPUs (Intel Xeon).", "rev-vdW-DF2 single point on a slab in our DFT code, with a search for lower electronic states (135 atoms): 630 s on 32 vCPUs (Intel Xeon).", "rev-vdW-DF2 force constants of an adsorbate by finite differences in our DFT code, 4 runs (135 atoms): 1,342 to 4,242 s each on 16 vCPUs (AMD EPYC, Intel Xeon)."]}